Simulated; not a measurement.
{"formula": "Y3Cu2Au4", "space_group": "C2/m", "property": "electric field gradients and quadrupole couplings", "method": {"name": "r²SCAN", "program": "dft", "known_error": "These runs use's own PAW data, which differ from the ground state's."}, "notes": ["The gradients are for atoms at rest. Vzz is the tensor's principal value of largest size. A coupling is the size of eQVzz/h, for the isotope's tabulated quadrupole moment Q (Stone, IAEA, INDC(NDS)-0833, 2021). A site's number counts its element's sites in the structure's order.", "Spin–orbit coupling is left out, which can move the gradients at and beside Au. In our tests it moved some heavy elements' by next to nothing, and Bi's in Bi₂Se₃ by over half."], "caution": "Some of these results are doubtful; see the notes after them.", "values": {"sites": {"Y1": {"Vzz_1e21_V_per_m2": -2.07, "asymmetry": 0.83}, "Y2": {"Vzz_1e21_V_per_m2": -1.94, "asymmetry": 0.03}, "Cu": {"Vzz_1e21_V_per_m2": 7.43, "asymmetry": 0.06, "isotope": "63Cu", "quadrupole_coupling_size_MHz": 39.5, "highest_NQR_line_MHz": 19.8}, "Au1": {"Vzz_1e21_V_per_m2": 34.9, "asymmetry": 0.1, "Vzz_axis": "at 89° to its shortest bond (to Cu)", "isotope": "197Au", "quadrupole_coupling_size_MHz": 461, "highest_NQR_line_MHz": 231}, "Au2": {"Vzz_1e21_V_per_m2": 35.2, "asymmetry": 0.31, "Vzz_axis": "at 89° to its shortest bond (to Cu)", "isotope": "197Au", "quadrupole_coupling_size_MHz": 465, "highest_NQR_line_MHz": 236}}}, "structure": {"cell": {"a": 10.571, "b": 4.47, "c": 8.6, "beta": 114.53}, "sites": [["Y", "2a", 0, 0, 0], ["Y", "4i", 0.3332, 0, 0.3342], ["Cu", "4i", 0.3906, 0, 0.7178], ["Au", "4i", 0.0605, 0, 0.3845], ["Au", "4i", 0.2857, 0, 0.9337]], "relaxed_in": "r²SCAN", "starting_structure": "a calculated one from the Alexandria database"}, "ground_state": {"method": "r²SCAN", "program": "dft", "energy_above_hull_meV_per_atom": 56, "magnetic_order": "none"}, "notes_on_the_results": {"notes": ["By Löwdin's projections in the DFT code, Au1's d orbitals hold 9.65 electrons, and dxy + dx²−y² − (dxz + dyz)/2 − dz² is −0.03, with z along the axis of Vzz; Au2's d orbitals hold 9.65 electrons, and dxy + dx²−y² − (dxz + dyz)/2 − dz² is −0.03, with z along the axis of Vzz. These counts move charge from anions to cations, so they compare only between sites with like neighbours, and to about 0.03 electron. A positive imbalance makes Vzz more positive, but uneven p orbitals, which aren't counted, often outweigh it.", "The gradient at Au1 and Au2 is less sure than the known error says. Those of linear gold(I) were 11 to 38% too small, and those of square-planar gold(III) up to 1.9 mm/s off, most of all where the measured one is near zero.", "At Y1, Y2 and Cu, a coarser mesh of k-points may change the gradient by up to a quarter, or by 0.04 × 10²¹ V/m² where it is small.", "Where the asymmetry is near 1, Vzz's sign and axis say little."]}, "run_times": {"this_property": ["r²SCAN single point with electric field gradients (9 atoms, 2,268 k-points): 2.5 min on 16 vCPUs (Intel Xeon).", "r²SCAN single point with electric field gradients on a coarser k-mesh as a check (9 atoms, 1,080 k-points): 3.1 min on 4 vCPUs (Intel Xeon).", "r²SCAN single point (9 atoms, 525 k-points): 20 s on 16 vCPUs (AMD EPYC).", "Together these used 57 vCPU-minutes."]}}